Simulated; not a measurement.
{"formula": "Rb2GdGaSi4O12", "space_group": "C2/c", "property": "orbital make-up of the electronic states", "method": {"name": "r²SCAN, with Löwdin's projections of the states", "program": "our DFT code", "known_error": "In our tests on 61 crystals, our DFT code and VASP agreed within 0.05 eV on a centre and 1 point on a share nine times in ten, but another choice of orbitals often changes a share by 10 to 60% of itself, and typically moves a centre by 0.1 eV, or by 0.3 for an early metal's d and 0.7 for a metal's p."}, "notes": ["Our DFT code projects the states on free atoms' orbitals, made orthogonal by Löwdin's method, and our own script averages over energy, so counts and shares are approximate.", "A shell's centre is the mean energy of the middle 80% of its filled states, over all its element's atoms, and its marks are the means around their 10% and 90% points. Its count includes its share of the bonds, so a formally empty shell has one too.", "What a shell has below the lowest energy that is counted, as in the 2s bands of N, O and F, is left out, so its count can be short.", "r²SCAN puts Gd's filled 4f states about 3 eV too high, and its empty ones too low.", "Energies are from the valence-band top, and states are counted down to −12 eV, or −17 for Rb 4p and Ga 4s. A shell may have gaps between its marks, so its centre is a mean and needn't be a level. Weight in a distant band can pull a mark far out, and the centre too.", "The shares of the highest filled and the lowest empty state are means over any states that are degenerate with them. Those within 0.3 eV can differ, since a flatter band nearby can outweigh that state.", "The d shell of Gd is wide enough to take in part of the neighbours' states, so its weight in the filled states can be too high.", "These states are calculated without spin–orbit coupling, which would split Gd 4f and Rb 4p.", "The remaining notes are on the crystal's structure and ground state.", "The gap in r²SCAN is typically 20 to 30% too narrow, by our tests.", "r²SCAN can choose the wrong magnetic order, or give one to a crystal that really has none."], "caution": "Some of these results are doubtful; see the notes after them.", "structure": {"cell": {"a": 26.994, "b": 7.323, "c": 14.933, "beta": 123.27}, "sites": [["Rb", "8f", 0.0353, 0.2355, 0.4545], ["Rb", "8f", 0.1916, 0.0049, 0.9657], ["Gd", "8f", 0.2309, 0.2179, 0.7505], ["Ga", "8f", 0.0697, 0.199, 0.7258], ["Si", "8f", 0.0621, 0.2708, 0.922], ["Si", "8f", 0.1194, 0.1417, 0.1605], ["Si", "8f", 0.1622, 0.4756, 0.2959], ["Si", "8f", 0.1673, 0.4705, 0.508], ["O", "8f", 0.0056, 0.3252, 0.6208], ["O", "8f", 0.0672, 0.1381, 0.8412], ["O", "8f", 0.0729, 0.0105, 0.1652], ["O", "8f", 0.0923, 0.1549, 0.0324], ["O", "8f", 0.0972, 0.4616, 0.9415], ["O", "8f", 0.1126, 0.3442, 0.2005], ["O", "8f", 0.1407, 0.312, 0.772], ["O", "8f", 0.172, 0.2935, 0.5752], ["O", "8f", 0.176, 0.4032, 0.4108], ["O", "8f", 0.1874, 0.0779, 0.2266], ["O", "8f", 0.2119, 0.3651, 0.0736], ["O", "8f", 0.2224, 0.4795, 0.2985]], "relaxed_in": "r²SCAN", "starting_structure": "a measured one from the Crystallography Open Database"}, "values": {"filled_shells": {"Rb 4p": {"electrons_per_atom": 6.0, "centre_eV": -8.73, "lower_mark_eV": -9.0, "upper_mark_eV": -8.4}, "Gd 5d": {"electrons_per_atom": 1.1, "centre_eV": -2.5, "lower_mark_eV": -4.6, "upper_mark_eV": -0.9}, "Gd 4f": {"electrons_per_atom": 7.1, "centre_eV": -1.94, "lower_mark_eV": -2.3, "upper_mark_eV": -1.3}, "Ga 4s": {"electrons_per_atom": 0.5, "centre_eV": -6.54, "lower_mark_eV": -8.2, "upper_mark_eV": -4.2}, "Ga 4p": {"electrons_per_atom": 0.8, "centre_eV": -4.08, "lower_mark_eV": -6.2, "upper_mark_eV": -2.1}, "Si 3p": {"electrons_per_atom": 0.9, "centre_eV": -4.37, "lower_mark_eV": -7.1, "upper_mark_eV": -1.9}, "O 2p": {"electrons_per_atom": 5.1, "centre_eV": -2.56, "lower_mark_eV": -6.0, "upper_mark_eV": -0.6}}, "shares_within_0.3_eV_of_the_valence_band_top_percent": {"O 2p": 92, "Gd 4f": 3, "Gd 5d": 1, "Si 3p": 1, "the rest": 3}, "shares_within_0.3_eV_of_the_conduction_band_bottom_percent": {"Gd 4f": 20, "Ga 4s": 7, "O 2p": 4, "Si 3p": 1, "Ga 4p": 1, "Gd 5d": 1, "the rest": 66}, "shares_of_the_highest_filled_state_percent": {"O 2p": 91, "Gd 4f": 5, "Si 3p": 1, "the rest": 3}, "shares_of_the_lowest_empty_state_percent": {"Ga 4s": 8, "O 2p": 3, "Gd 5d": 1, "Ga 4p": 1, "Si 3p": 1, "Gd 4f": 1, "the rest": 85}}, "ground_state": {"method": "r²SCAN", "program": "our DFT code", "energy_above_hull_meV_per_atom": 0, "magnetic_order": "antiferromagnetic", "kind_of_order_is_decided_in_this_method": false}, "notes_on_the_results": {"notes": ["The highest energy at which Rb 4p holds most of the states is −8.42 eV, with no empty range between that and the next filled states.", "The rest of the states lies in shells that aren't named, such as most elements' outer s, or in no orbital, as between the atoms. At the conduction-band bottom it is so large that the named shells are a poor description. Most metals' empty p shells aren't projected on, so their neighbours' counts and shares take in part of that weight.", "The remaining notes are on the crystal's structure and ground state.", "The magnetic order is undecided, since the lowest states are too close to rank with confidence.", "The gap depends on the order: in r²SCAN and on the same k-points, another state, with a net moment of 3.5 μB per formula unit, has a gap that is 0.06 eV narrower."]}, "run_times": {"this_property": ["Our DFT code, r²SCAN single point with density of states (80 atoms, 4×4×4 k-mesh, 9×9×9 k-mesh for the density of states, spin-polarised): 3.1 h on 16 vCPUs (Intel Xeon)."]}}